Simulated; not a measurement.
{"formula": "Ag10Ge4O13", "space_group": "P-1", "property": "effective masses", "method": {"name": "r²SCAN without spin–orbit coupling or phonons, as the bare bands' conductivity masses, averaged over each edge's carriers at 300 K", "program": "The DFT code and BoltzTraP2 26.3.1"}, "notes": ["A carrier's mass is the harmonic mean over directions.", "The distance to the next band is the least at one k-point, among the states within 0.1 eV of the edge.", "Coordinates of k are in the reciprocal axes of the conventional cell.", "The remaining notes are on the crystal's structure and ground state.", "r²SCAN puts Cu's and Ag's filled d levels too high, so such a compound's gap is typically 0.8 to 1.5 eV too narrow, and can close."], "caution": "Some of these results are doubtful; see the notes after them.", "values": {"electron_mass_mₑ": 0.42, "electron_masses_by_direction_mₑ": {"at 7° from [011]": 0.38, "at 22° from [101]": 0.41, "at 4° from [110]": 0.48}, "electron_density_of_states_mass_mₑ": 0.41, "effective_density_of_conduction_states_at_300_K_per_cm3": 6.6e+18, "conduction_bottom_at": "Γ", "distance_to_the_next_conduction_band_eV": 1.5, "hole_mass_mₑ": 7.4, "hole_masses_by_direction_mₑ": {"at 6° from [10−1]": 4.9, "at 21° from [101]": 6.2, "at 17° from the normal to the ac plane": 23}, "hole_density_of_states_mass_mₑ": 7.8, "effective_density_of_valence_states_at_300_K_per_cm3": 5.5e+20, "valence_top_at": "near k = (0, 0.28, −0.5)", "distance_to_the_next_valence_band_eV": 0.0}, "structure": {"cell": {"a": 8.205, "b": 9.31, "c": 11.543, "alpha": 111.75, "beta": 97.93, "gamma": 102.54}, "sites": [["Ag", "2i", 0.0069, 0.1947, 0.0745], ["Ag", "2i", 0.1257, 0.5988, 0.1309], ["Ag", "2i", 0.1549, 0.4006, 0.4284], ["Ag", "2i", 0.1782, 0.7094, 0.4146], ["Ag", "2i", 0.2189, 0.1582, 0.56], ["Ag", "2i", 0.299, 0.0715, 0.06], ["Ag", "2i", 0.3221, 0.3658, 0.9308], ["Ag", "2i", 0.388, 0.7723, 0.0418], ["Ag", "2i", 0.4263, 0.2672, 0.407], ["Ag", "2i", 0.4316, 0.8637, 0.3216], ["Ge", "2i", 0.0773, 0.964, 0.2512], ["Ge", "2i", 0.2098, 0.5667, 0.7475], ["Ge", "2i", 0.2604, 0.9077, 0.7306], ["Ge", "2i", 0.4418, 0.509, 0.2515], ["O", "2i", 0.0099, 0.7809, 0.1161], ["O", "2i", 0.1082, 0.3853, 0.6145], ["O", "2i", 0.1066, 0.9995, 0.6902], ["O", "2i", 0.1295, 0.7193, 0.7199], ["O", "2i", 0.1739, 0.5758, 0.8945], ["O", "2i", 0.1813, 0.1302, 0.2222], ["O", "2i", 0.2113, 0.9568, 0.3796], ["O", "2i", 0.262, 0.418, 0.1212], ["O", "2i", 0.3747, 0.8795, 0.6139], ["O", "2i", 0.3848, 0.5571, 0.3983], ["O", "2i", 0.3889, 0.0154, 0.8871], ["O", "2i", 0.4248, 0.3206, 0.7572], ["O", "2i", 0.436, 0.6324, 0.761]], "relaxed_in": "r²SCAN", "starting_structure": "a calculated one from the Materials Cloud three-dimensional crystals database, as copied in the data set Massive Atomic Diversity"}, "ground_state": {"method": "r²SCAN", "program": "dft", "energy_above_hull_meV_per_atom": 22, "magnetic_order": "none"}, "notes_on_the_results": {"notes": ["HSE06 puts the valence top at zone-boundary point k = (0, 0.5, −0.5), so the holes' masses may differ from these.", "The gap of these bands, 0.28 eV, is well under HSE06's, 1.18, so their edges may be other states than the real ones, or have other shapes."], "on_the_method": {"known_error": "We have no test on bands as narrow as its holes', whose masses depend strongly on the functional, and whose real carriers often hop as small polarons."}}, "run_times": {"this_property": ["r²SCAN single point with band energies, 8 runs (54 atoms, 36 k-points): from 29 s (bands at 1 k-point) to 3.5 min (bands at 289 k-points) on 16 vCPUs (AMD EPYC), summing to 16 min.", "BoltzTraP2, band interpolation and Boltzmann transport (54 atoms, 8 bands, 508 irreducible k-points): 7 s on 4 vCPUs (AMD EPYC).", "Together these used 4.3 vCPU-hours."]}}